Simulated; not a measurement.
{"formula": "Si2(CN2)N2", "space_group": "Aea2", "property": "point defect", "of": {"defect": "Mo on C's site"}, "method": {"name": "HSE06 supercell at one k-point, with the atoms relaxed from where r²SCAN left them after a search in PBEsol, and corrected for its size", "program": "VASP 6.6.1, with our DFT code for the band gap and the permittivities, and pydefect 0.10.1 for the correction", "known_error": "Twelve levels of V to Ni in five semiconductors, none an oxide or halide, lay 0.2 eV too near the valence band on average and up to 0.75; those tests had no relaxation in the hybrid and no 4d or 5d guest. This method failed a later check on impurities of many sorts, though it would have passed without the cases in Ge. It missed 11 of 52 measured levels, and we allowed at most a fifth. With each missed one put at a band edge, it was off by 17% of the gap on average, and a guess of mid-gap by 24%. That leaves out 54 more, which it hadn't settled or hadn't been run for. Of the 33 in hosts other than Ge it missed 2, and was off by 9%, against that guess's 24%."}, "notes": ["Charges from +2 to −4 were calculated, in a supercell of 84 atoms whose images lie 10.9 Å apart. There, at one mean-value k-point, away from Γ, VASP relaxed 29 defect structures with PBEsol, and then, with r²SCAN, the best at each charge that the defect held. A relaxation stops, often at its first step in the second functional, once it is predicted to gain under 4 meV more in the first or 8 meV in the second, and that gain is counted. One that runs out of steps may have up to 50 meV left. The size correction (after Kumagai and Oba) uses a static permittivity of 4.9 to 8.8 by axis.", "Each charge's spin was chosen at a k-point that splits degenerate levels, and in PBEsol unless another came close there, so a higher one may be the true one. Only the nearest neighbours are listed, so longer bonds may be left out.", "The remaining notes are on the crystal's structure and ground state.", "The gap in r²SCAN is typically 20 to 30% too narrow, by our tests."], "caution": "Some of these results are doubtful; see the notes after them.", "values": {"stable_charges": null, "transition_levels": null}, "structure": {"cell": {"a": 5.469, "b": 13.925, "c": 4.85}, "sites": [["Si", "8b", 0.0971, 0.2023, 0], ["C", "4a", 0, 0, 0.0489], ["N", "8b", 0.0286, 0.0856, 0.0551], ["N", "8b", 0.1257, 0.2281, 0.6543]], "relaxed_in": "r²SCAN", "starting_structure": "a calculated one from the Materials Project"}, "ground_state": {"method": "r²SCAN", "program": "our DFT code", "energy_above_hull_meV_per_atom": 85, "magnetic_order": "none"}, "notes_on_the_results": {"notes": ["The defect's levels aren't settled, since at a charge of +2 a run didn't finish or didn't settle. The study goes on without counting those runs of the defect, so none of the numbers below is settled.", "VASP then relaxed the perfect cell and seven of the defect's structures in HSE06, on the same lattice. The perfect cell's atoms moved by up to 0.02 Å, which gained 0.03 eV, and the defect's structures were given the same moves beforehand. The valence-band top is the perfect cell's highest level, moved by r²SCAN's step from its k-point to the true top. The gap of 5.79 eV is HSE06's by our DFT code on r²SCAN's structure, plus the 0.02 eV by which relaxing widened it at the cell's k-point.", "As the Fermi level rises through the gap, the defect's charge goes from +2 to +1, then 0, then −1, then −2, then −3. (+2/+1) lies 1.36 eV above the valence-band top and 4.43 eV below the conduction-band bottom. (+1/0) lies 2.51 eV above the valence-band top and 3.29 eV below the conduction-band bottom. (0/−1) lies 3.11 eV above the valence-band top and 2.68 eV below the conduction-band bottom. (−1/−2) lies 4.34 eV above the valence-band top and 1.45 eV below the conduction-band bottom. (−2/−3) lies 4.97 eV above the valence-band top and 0.82 eV below the conduction-band bottom.", "Counting from the valence-band top, the study from r²SCAN's energies, in HSE06's gap of 5.77 eV on r²SCAN's structure, has (+2/+1) at 1.52 eV; (+1/0) at 2.58 eV; (0/−1) at 3.00 eV; (−1/−2) at 4.23 eV; (−2/−3) at 4.91 eV.", "At a charge of +2, it has 2 N at 1.71 Å, where C had 2 N at 1.20 Å, and lies 1.2 Å off the site, and 2 N atoms have moved 0.7 to 0.9 Å towards the defect's site. At a charge of +1, with one unpaired electron and 88% of the atoms' spin on one Mo, it has 2 N at 1.71 to 1.74 Å, where C had 2 N at 1.20 Å, and lies 1.0 Å off the site, and 2 N atoms have moved 0.6 to 0.8 Å towards the defect's site. At a charge of 0, with two unpaired electrons and 93% of the atoms' spin on one Mo, it has 2 N at 1.74 Å, where C had 2 N at 1.20 Å, and lies 1.2 Å off the site. At a charge of −1, with one unpaired electron and 89% of the atoms' spin on one Mo, it has 2 N at 1.75 Å and 1 C at 2.06 Å, where C had 2 N at 1.20 Å, and lies 1.2 Å off the site. At a charge of −2, it has 2 N at 1.75 to 1.81 Å and 1 C at 2.10 Å, where C had 2 N at 1.20 Å, and lies 1.3 Å off the site.", "The defect's own relaxation in HSE06 gained 0.03 eV at +2, 0.03 eV at +1, 0.02 eV at 0, 0.03 eV at −1, 0.19 eV at −2, 0.03 eV at −3 and 0.05 eV at −4.", "At a charge of −1 the defect can capture a hole from the valence-band top, which frees 3.11 eV. Its luminescence isn't settled, since its levels aren't, so these numbers are only for information. The atoms then move, by 6.3 amu^½ Å in mass-weighted distance, and give 1.46 eV to phonons, so the emission peaks at 1.66 eV. Of that relaxation, 0.25 eV is the correction for the cell's size, mostly for the ions' polarisation beyond it. The motion and its forces are only those within the cell. By the forces that set off that motion, the phonons' mean energy is 83 meV, and so the Huang–Rhys factor is 17. That makes the band 0.82 eV wide at half its height in the cold, and 0.85 eV at 300 K. The two states' parabolas cross 0.47 eV up, which is the classical barrier to capture without light. Any error in HSE06's gap passes into these energies.", "At a charge of +2 at least one starting structure didn't settle, or rearranged the whole cell, and is left out. Where Mo has a partly filled d or f shell, its levels are less sure, since its starting structures and spins come from semilocal functionals, and a hybrid too can misplace such a shell.", "No functional gave this defect settled charges or levels, so there are none to compare.", "Across a series of dopants on C's site in this crystal, r²SCAN, HSE06 and DD-RSH-CAM only partly agree on the trend of the levels that all three give as values. Among 9 dopants, 21 pairs of those levels have the same charges and lie at least 5% of the gap apart in some functional, and all three put 16 of these pairs in the same order. That leaves out any level that one of them doesn't settle, on which they may agree less. On whether a dopant can turn positive, negative, both or neither anywhere in the gap, they agree for 4 of the 6 whose stable charges all three give."]}, "run_times": {"this_property": ["Our DFT code, r²SCAN single point (14 atoms, 75 k-points): 8 s on 4 vCPUs (AMD EPYC).", "Our DFT code, HSE06 single point with band energies (14 atoms, 36 k-points, bands at 5 k-points): 26 s on 16 vCPUs (AMD EPYC).", "Our DFT code, r²SCAN single point with band energies (14 atoms, 144 k-points, bands at 4 k-points): 12 s on 4 vCPUs (AMD EPYC).", "Our DFT code, r²SCAN DFPT Γ-point phonons, permittivity and Born charges with their ground state (14 atoms, 75 k-points, further k-points of its own for the field's response): 12 s on 16 vCPUs (AMD EPYC).", "pydefect, finite-size charge corrections, 34 runs: 2 to 3 s each on 4 vCPUs, summing to 77 s.", "Its runs, timed or not, include those on the perfect crystal, and the semilocal search for the defect's structures."]}}